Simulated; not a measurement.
{"formula": "CdS", "space_group": "P6_3mc", "property": "an insulator's onset of absorption, refractive index and limiting solar efficiency", "method": {"name": "an absorption spectrum, starting from the crystal as relaxed in r²SCAN+rVV10", "program": "dft", "settings": {"gap": "own", "wavelength": 589, "thickness": 500}, "run_in": "r²SCAN+rVV10", "by_quantity": ["optical gap: r²SCAN+rVV10 with independent particles and r²SCAN+rVV10's gap, where absorption reaches 1 per μm", "birefringence: r²SCAN+rVV10 with independent particles and r²SCAN+rVV10's gap, at long wavelengths; in size", "electronic permittivity: r²SCAN+rVV10 with independent particles and r²SCAN+rVV10's gap; a mean over directions", "refractive index: r²SCAN+rVV10 with independent particles and r²SCAN+rVV10's gap, at long wavelengths; a mean over directions"], "in_general": "Direct transitions are summed as independent particles, usually on r²SCAN's bands, and all are moved by one shift, to the chosen method's least direct gap. Excitons, local fields, phonons and spin–orbit coupling are left out. Abbe numbers are typically a quarter too high, and absorption near the edge is often only half the measured. The DFT code gives the shifted dielectric function and the gap's transitions, from few k-points, since it interpolates by k·p theory. Our own scripts work out the absorption, indices, Kane energy and a film's limiting efficiency under NREL's ASTM G173 spectrum."}, "values": {"photon_energy_at_which_absorption_reaches_1_per_μm_in_eV": 1.65, "height_of_the_onset_of_absorption_above_the_band_gap_in_eV": 0.04, "Kane_energy_of_the_transition_across_the_least_direct_gap_in_eV": 5.65, "spread_of_the_onset_of_absorption_between_polarisations_in_eV": 0.03, "absorption_coefficient_at_589_nm_in_per_μm": 4.5, "limiting_solar_efficiency_of_a_film_500_nm_thick_in_%": 28.4, "refractive_index_at_589_nm": 2.57, "refractive_index_at_589_nm_if_that_lies_below_the_direct_gap": null, "long-wave_refractive_index_by_independent_particles": 2.38, "electronic_permittivity_by_independent_particles": 5.67, "birefringence_at_589_nm": 0.025, "birefringence_at_589_nm_if_that_lies_below_the_direct_gap": null, "long-wave_birefringence_by_independent_particles": 0.008, "Abbe_number": null}, "structure": {"cell": {"a": 4.146, "c": 6.731}, "sites": [["Cd", "2b", "1/3", "2/3", 0], ["S", "2b", "1/3", "2/3", 0.3773]], "relaxed_in": "r²SCAN+rVV10", "starting_structure": "a measured one from the Crystallography Open Database"}, "notes_on_the_results": {"notes": ["Optical spectrum by independent particles, in the DFT code with r²SCAN+rVV10, without excitons, local fields, phonons or spin–orbit coupling. The least direct gap is the same as in r²SCAN+rVV10, 1.61 eV. That is also its band gap.", "The transition across r²SCAN+rVV10's least direct gap, at Γ, is allowed: its Kane energy 2|p|²/m is 5.65 eV, as a mean over polarisations (8.5 across c and 0.00 along c). That is summed over the 2 transitions within about 0.03 eV of the lowest. Another strong one lies only 0.04 eV higher, and isn't counted.", "Averaged over polarisations, absorption reaches 1 per μm (10⁴ cm⁻¹) at 1.65 eV, which is 0.04 eV above the band gap of 1.61 eV, and 10 per μm at 3.28 eV. At 589 nm (2.10 eV) it is 4.5 per μm.", "The polarisations' onsets lie close together: their spread, from where one reaches 1 per μm to where all do, is 0.03 eV.", "Up to 9 eV, the mean ε₂ has peaks of 6.7 at 4.8 eV, 9.0 at 7.1 eV and 7.9 at 8.2 eV.", "With the ions held, the mean permittivity is 5.67 in the static limit, for a long-wave index of 2.38 and a birefringence of 0.008. At 589 nm the mean refractive index is 2.57 (2.56 across c and 2.59 along c), with a birefringence of 0.025. That photon's energy lies above the direct gap, so the index there is the real part of a complex one, and can change fast with the wavelength. The mean index doesn't rise from 656 nm to 486, where it is 2.59 and 2.56, so it has no Abbe number.", "Sunlight (AM1.5G) offers 25.2 mA/cm² above the band gap of 1.61 eV, of which a film 500 nm thick on a mirror, with no reflection at its front, absorbs 23.5. With only the radiative loss of a perfect absorber with that gap, the film's efficiency would be 28.4%."]}, "run_times": {"this_calculation": ["r²SCAN+rVV10 single point with independent-particle optics, 2 runs (4 atoms, 245 k-points): 7 s (1 k-point for the optics, 8 empty bands) and 58 s (19 empty bands) on 4 vCPUs (Intel Xeon)."]}}